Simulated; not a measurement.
{"formula": "Ca2Sn3O8", "space_group": "C2/m", "property": "infrared spectrum", "method": {"name": "r²SCAN, from the harmonic vibrations at Γ and the Born charges", "program": "dft", "known_error": "In our tests of r²SCAN on 200 measured infrared and Raman lines of 41 crystals, half of the frequencies were within 1.6% and nine in ten within 7%, soft ones worst, but no intensity was compared with a measurement."}, "notes": ["By symmetry, the optical modes are 10Ag + 8Bg, seen in Raman spectra alone; and 7Au + 11Bu, seen in infrared spectra alone.", "Only a few kinds of bond are examined in naming a mode's motion, so it may also stretch others.", "The lines are at their harmonic, transverse frequencies. Stability away from Γ wasn't calculated. Intensities are areas, averaged over directions and for a mole of the formula as it's written. A relative one has the largest as 100, and is null where symmetry forbids the line. Brackets give the direction of the field that is absorbed. Only the main shares of the kinetic energy are given.", "The values leave out spin–orbit coupling.", "The remaining notes are on the crystal's structure and ground state.", "The gap in r²SCAN is typically 20 to 30% too narrow, by our tests."], "caution": "Some of these results are doubtful; see the notes after them.", "values": {"infrared_active_lines": 18, "strongest_line_cm-1": 390, "its_intensity_km_per_mol": 1527, "total_intensity_km_per_mol": 7950, "highest_polar_longitudinal_frequency_cm-1": 661, "lines": [{"frequency_cm-1": 121, "symmetry": "Bg", "relative_intensity": null, "raman_active": true, "kinetic_energy": "Sn 81%"}, {"frequency_cm-1": 140, "symmetry": "Bu (⊥ b)", "relative_intensity": 0, "raman_active": false, "kinetic_energy": "Sn 88%"}, {"frequency_cm-1": 156, "symmetry": "Au (∥ b)", "relative_intensity": 0, "raman_active": false, "kinetic_energy": "Sn 61%, Ca 30%"}, {"frequency_cm-1": 172, "symmetry": "Bg", "relative_intensity": null, "raman_active": true, "kinetic_energy": "Sn 83%"}, {"frequency_cm-1": 193, "symmetry": "Ag", "relative_intensity": null, "raman_active": true, "kinetic_energy": "Ca 61%, O 33%"}, {"frequency_cm-1": 201, "symmetry": "Bu (⊥ b)", "relative_intensity": 6, "raman_active": false, "kinetic_energy": "Ca 81%, Sn 16%"}, {"frequency_cm-1": 207, "symmetry": "Ag", "relative_intensity": null, "raman_active": true, "kinetic_energy": "Ca 82%"}, {"frequency_cm-1": 216, "symmetry": "Au (∥ b)", "relative_intensity": 4, "raman_active": false, "kinetic_energy": "Sn 48%, Ca 47%"}, {"frequency_cm-1": 227, "symmetry": "Bu (⊥ b)", "relative_intensity": 38, "raman_active": false, "kinetic_energy": "Ca 58%, O 35%"}, {"frequency_cm-1": 235, "symmetry": "Bg", "relative_intensity": null, "raman_active": true, "kinetic_energy": "O 60%, Ca 36%"}, {"frequency_cm-1": 238, "symmetry": "Ag", "relative_intensity": null, "raman_active": true, "kinetic_energy": "O 62%, Ca 37%"}, {"frequency_cm-1": 269, "symmetry": "Bu (⊥ b)", "relative_intensity": 10, "raman_active": false, "kinetic_energy": "Sn 62%, O 29%"}, {"frequency_cm-1": 284, "symmetry": "Bg", "relative_intensity": null, "raman_active": true, "kinetic_energy": "Ca 45%, O 40%, Sn 15%"}, {"frequency_cm-1": 300, "symmetry": "Ag", "relative_intensity": null, "raman_active": true, "kinetic_energy": "Sn 72%, Ca 18%"}, {"frequency_cm-1": 307, "symmetry": "Au (∥ b)", "relative_intensity": 32, "raman_active": false, "kinetic_energy": "O 91%"}, {"frequency_cm-1": 307, "symmetry": "Bu (⊥ b)", "relative_intensity": 32, "raman_active": false, "kinetic_energy": "O 61%, Sn 26%"}, {"frequency_cm-1": 351, "symmetry": "Bg", "relative_intensity": null, "raman_active": true, "kinetic_energy": "O 97%", "motion": "stretches Sn–O"}, {"frequency_cm-1": 352, "symmetry": "Bu (⊥ b)", "relative_intensity": 30, "raman_active": false, "kinetic_energy": "O 67%, Sn 25%"}, {"frequency_cm-1": 369, "symmetry": "Ag", "relative_intensity": null, "raman_active": true, "kinetic_energy": "O 99%"}, {"frequency_cm-1": 388, "symmetry": "Bu (⊥ b)", "relative_intensity": 44, "raman_active": false, "kinetic_energy": "O 89%", "motion": "stretches Sn–O"}, {"frequency_cm-1": 390, "symmetry": "Au (∥ b)", "relative_intensity": 100, "raman_active": false, "kinetic_energy": "O 87%", "motion": "stretches Sn–O"}, {"frequency_cm-1": 444, "symmetry": "Ag", "relative_intensity": null, "raman_active": true, "kinetic_energy": "O 99%", "motion": "stretches Sn–O"}, {"frequency_cm-1": 451, "symmetry": "Bg", "relative_intensity": null, "raman_active": true, "kinetic_energy": "O 97%", "motion": "stretches Sn–O"}, {"frequency_cm-1": 467, "symmetry": "Au (∥ b)", "relative_intensity": 41, "raman_active": false, "kinetic_energy": "O 95%", "motion": "stretches Sn–O"}, {"frequency_cm-1": 473, "symmetry": "Ag", "relative_intensity": null, "raman_active": true, "kinetic_energy": "O 95%", "motion": "stretches Sn–O"}, {"frequency_cm-1": 483, "symmetry": "Bu (⊥ b)", "relative_intensity": 92, "raman_active": false, "kinetic_energy": "O 78%, Sn 21%", "motion": "stretches Sn–O"}, {"frequency_cm-1": 500, "symmetry": "Bg", "relative_intensity": null, "raman_active": true, "kinetic_energy": "O 93%", "motion": "stretches Sn–O"}, {"frequency_cm-1": 521, "symmetry": "Au (∥ b)", "relative_intensity": 14, "raman_active": false, "kinetic_energy": "O 93%", "motion": "stretches Sn–O"}, {"frequency_cm-1": 535, "symmetry": "Bu (⊥ b)", "relative_intensity": 40, "raman_active": false, "kinetic_energy": "O 88%", "motion": "stretches Sn–O"}, {"frequency_cm-1": 544, "symmetry": "Bu (⊥ b)", "relative_intensity": 23, "raman_active": false, "kinetic_energy": "O 95%", "motion": "stretches Sn–O"}, {"frequency_cm-1": 554, "symmetry": "Ag", "relative_intensity": null, "raman_active": true, "kinetic_energy": "O 98%", "motion": "stretches Sn–O"}, {"frequency_cm-1": 556, "symmetry": "Bg", "relative_intensity": null, "raman_active": true, "kinetic_energy": "O 95%", "motion": "stretches Sn–O"}, {"frequency_cm-1": 580, "symmetry": "Au (∥ b)", "relative_intensity": 3, "raman_active": false, "kinetic_energy": "O 97%", "motion": "stretches Sn–O"}, {"frequency_cm-1": 599, "symmetry": "Bu (⊥ b)", "relative_intensity": 12, "raman_active": false, "kinetic_energy": "O 97%", "motion": "stretches Sn–O"}, {"frequency_cm-1": 616, "symmetry": "Ag", "relative_intensity": null, "raman_active": true, "kinetic_energy": "O 100%", "motion": "stretches Sn–O"}, {"frequency_cm-1": 629, "symmetry": "Ag", "relative_intensity": null, "raman_active": true, "kinetic_energy": "O 98%", "motion": "stretches Sn–O"}]}, "structure": {"cell": {"a": 11.362, "b": 6.349, "c": 5.335, "beta": 110.6}, "sites": [["Ca", "4i", 0.2803, 0, 0.8453], ["Sn", "2a", 0, 0, 0], ["Sn", "4h", 0, 0.2619, 0.5], ["O", "4i", 0.1013, 0, 0.4136], ["O", "4i", 0.392, 0, 0.5585], ["O", "8j", 0.1089, 0.2206, 0.8972]], "relaxed_in": "r²SCAN", "starting_structure": "a calculated one from the Materials Project"}, "ground_state": {"method": "r²SCAN", "program": "dft", "energy_above_hull_meV_per_atom": 17, "magnetic_order": "none"}, "notes_on_the_results": {"notes": ["The second strongest line, at 483 cm⁻¹, is 92% as strong as the strongest, so a small error could make them change places.", "The Born charges, as means over directions and each element's atoms, are 2.46 for Ca, 3.67 for Sn and −1.99 for O. A line's dipole needn't follow from the mean Born charges, since their principal values run from 2.53 to 4.92 for Sn and from −2.39 to −1.28 for O."]}, "run_times": {"this_property": ["r²SCAN DFPT Γ-point phonons, permittivity and Born charges with their ground state (13 atoms, 60 k-points, further k-points of its own for the field's response): 19 s on 16 vCPUs (AMD EPYC)."]}}